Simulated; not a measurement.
{"formula": "Ti3Ni4Sb4", "space_group": "I-42m", "property": "electric field gradients and quadrupole couplings", "method": {"name": "r²SCAN", "program": "our DFT code", "known_error": "In our tests on 74 crystals, 83 quadrupole couplings of various elements lay typically 10% from the measured ones, and within 25% four times in five, though small ones can be far off."}, "notes": ["The gradients are for atoms at rest. Vzz is the tensor's principal value of largest size. A coupling is the size of eQVzz/h, for the isotope's tabulated quadrupole moment Q (Stone, IAEA, INDC(NDS)-0833, 2021). A site's number counts its element's sites in the structure's order.", "Spin–orbit coupling is left out, which can move the gradients at and beside Sb. In our tests it moved some heavy elements' by next to nothing, and Bi's in Bi₂Se₃ by over half.", "The gradient at Ni is less sure than the known error says. In our repeats of gradients over 0.3 × 10²¹ V/m² that passed our other checks, our DFT code's and VASP's sizes differed by over a quarter at 17 of 48 sites of Ni and 12 of 44 of Ir, against 4% of all others."], "caution": "The crystal's structure or ground state is in some doubt; see the notes after the results.", "values": {"sites": {"Ti1": {"Vzz_1e21_V_per_m2": -0.59, "asymmetry": 0.0, "isotope": "49Ti", "quadrupole_coupling_size_MHz": 3.52, "highest_NQR_line_MHz": 0.754}, "Ti2": {"Vzz_1e21_V_per_m2": -0.158, "asymmetry": 0.0, "isotope": "49Ti", "quadrupole_coupling_size_MHz": 0.942, "highest_NQR_line_MHz": 0.202}, "Ni": {"Vzz_1e21_V_per_m2": -2.91, "asymmetry": 0.03, "isotope": "61Ni", "quadrupole_coupling_size_MHz": 11.4, "highest_NQR_line_MHz": 5.7}, "Sb1": {"Vzz_1e21_V_per_m2": 6.66, "asymmetry": 0.1, "Vzz_axis": "at right angles to c", "isotope": "121Sb", "quadrupole_coupling_size_MHz": 87.4, "highest_NQR_line_MHz": 26.2}, "Sb2": {"Vzz_1e21_V_per_m2": -6.9, "asymmetry": 0.44, "Vzz_axis": "at right angles to c", "isotope": "121Sb", "quadrupole_coupling_size_MHz": 90.6, "highest_NQR_line_MHz": 26.3}}}, "structure": {"cell": {"a": 5.878, "c": 11.621}, "sites": [["Ti", "2a", 0, 0, 0], ["Ti", "4d", 0, 0.5, 0.25], ["Ni", "8i", 0.236, 0.236, 0.1295], ["Sb", "4c", 0, 0.5, 0], ["Sb", "4e", 0, 0, 0.2641]], "relaxed_in": "r²SCAN", "starting_structure": "a calculated one from the Open Quantum Materials Database"}, "ground_state": {"method": "r²SCAN", "program": "our DFT code", "energy_above_hull_meV_per_atom": 0, "magnetic_order": "none"}, "notes_on_the_results": {"notes": ["By Löwdin's projections, Sb1's p orbital along the axis of Vzz holds 1.26 electrons, and the two across it 1.30 each on average; Sb2's p orbital along the axis of Vzz holds 1.32 electrons, and the two across it 1.25 each on average. These counts move charge from anions to cations, so they compare only between sites with like neighbours, and to about 0.03 electron. In our tests an imbalance of under 0.2 electron followed the gradient poorly.", "The remaining notes are on the crystal's structure and ground state.", "Without spin–orbit coupling, a narrow gap in r²SCAN of a compound of Sb, Te, Hg or Tl can be too wide as well as too narrow."]}, "run_times": {"this_property": ["Our DFT code, r²SCAN single point with electric field gradients (11 atoms, 200 k-points): 25 s on 4 vCPUs (AMD EPYC).", "Our DFT code, r²SCAN single point (11 atoms, 200 k-points): 27 s on 4 vCPUs (AMD EPYC).", "Together these used 3.5 vCPU-minutes."]}}